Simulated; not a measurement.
{"formula": "VMn2Fe", "space_group": "F-43m", "property": "magnetic ground state among collinear orders", "method": {"name": "r²SCAN", "program": "dft", "known_error": "On metals of V to Ni other than oxides and halides in our tests, it told rightly whether a magnet has a net moment or is an antiferromagnet in 82 of 96, made strong magnets' net moments 14% too large on average, and gave moments to 13 of 22 that have no magnetic order. Its competing phases and elements may have used any of our builds. Put on one zero, their energies agreed within 0.13 meV per atom in nine of ten, but about one magnetic run in fifty ended in another state."}, "notes": ["The moments are spins alone, and a site's is that within a sphere whose radius is about 0.4 of its atom's shortest bond.", "A label such as Mn1 counts that element's sites, in the structure's order.", "Moments that are too large can reverse the polarisation's sign, as they do in iron.", "r²SCAN puts the magnetic metals Cr, Fe and Co too low in energy beside many of their compounds, so one that has been made can seem unstable, most of all where that element is among its competing phases.", "In our tests r²SCAN made most magnetic metals' net moments too large, a few by over half. A weak moment can be several times too large, and even a large one may not be real.", "r²SCAN's large moments on Mn made several metals' volumes over 5% too large in our tests."], "caution": "Some of these results are doubtful; see the notes after them.", "values": {"magnetic_order": "ferrimagnetic", "kind_of_order_is_decided_in_this_method": true, "net_moment_μB_per_formula_unit": 7.22, "magnetisation_T": 1.53, "site_moments_μB": {"V": -2.11, "Mn1": 3.6, "Mn2": 3.46, "Fe": 2.81}, "spin_polarisation_at_fermi_level_percent": -45, "list_of_orders": [{"order": "the ground state's order (spins opposed in all of the Mn2–V pairs at 2.62 Å, all of the Fe–V pairs at 2.62 Å, none of the Mn1–Mn2 pairs at 2.62 Å and all of the Mn1–V pairs at 3.02 Å)", "energy_meV_per_magnetic_atom": 0}, {"order": "spins opposed in all of the Mn2–V pairs at 2.62 Å, all of the Fe–V pairs at 2.62 Å, all of the Mn1–Mn2 pairs at 2.62 Å and none of the Mn1–V pairs at 3.02 Å", "energy_meV_per_magnetic_atom": 60}, {"order": "spins opposed in 3/4 of the Mn2–V pairs at 2.62 Å, 3/4 of the Fe–V pairs at 2.62 Å, 3/4 of the Mn1–Mn2 pairs at 2.62 Å and half of the Mn1–V pairs at 3.02 Å (1.7 μB on V)", "energy_meV_per_magnetic_atom": 68}, {"order": "Mn opposed to V and Fe (spins opposed in all of the Mn2–V pairs at 2.62 Å, none of the Fe–V pairs at 2.62 Å, none of the Mn1–Mn2 pairs at 2.62 Å and all of the Mn1–V pairs at 3.02 Å)", "energy_meV_per_magnetic_atom": 311}]}, "structure": {"cell": {"a": 6.035}, "sites": [["V", "4a", 0, 0, 0], ["Mn", "4b", 0.5, 0.5, 0.5], ["Mn", "4c", 0.25, 0.25, 0.25], ["Fe", "4d", 0.75, 0.75, 0.75]], "relaxed_in": "r²SCAN", "starting_structure": "a calculated one from the Open Quantum Materials Database"}, "ground_state": {"method": "r²SCAN", "program": "dft", "energy_above_hull_meV_per_atom": 121}, "notes_on_the_results": {"notes": ["By their coarse meshes of k-points, the list's energies can be several meV off.", "The polarisation is averaged over about 0.1 eV, and is negative since it favours the minority spin.", "Spins are opposed in all of the Fe–V pairs at 2.61 Å and in none of the Mn1–Mn2 pairs at 2.61 Å.", "This is the lowest state found from 20 collinear starts. The list's distances and energies, per V or Mn or Fe atom, are from rougher runs with fewer k-points, on the structure relaxed from parallel spins. Some spins of a parallel start turned over by themselves, so there is no relaxed parallel state to compare with. The list leaves out further states, from +135 up."]}}